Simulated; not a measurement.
{"formula": "Ca2LaSbO6", "space_group": "Pc", "property": "refractive index and optical absorption", "method": {"name": "r²SCAN by independent particles, moved to HSE06's gap, without excitons, local fields, phonons or spin–orbit coupling", "program": "dft", "known_error": "In our tests on 54 crystals with direct gaps over 1.2 eV, it missed the refractive index measured below the gap by 3% on average, while Abbe numbers were about a quarter too high, and absorption near the edge was often only half the measured."}, "notes": ["If p, d or f levels of Sb form a band edge, spin–orbit coupling mixes them, which can brighten a weak or forbidden transition, though not one that parity forbids. r²SCAN misplaces the f levels of La, so the transitions from or to them are unreliable.", "The remaining notes are on the crystal's structure and ground state.", "The gap in r²SCAN is typically 20 to 30% too narrow, by our tests."], "values": {"refractive_index_at_long_wavelengths": 1.9, "electronic_permittivity": 3.59, "refractive_index_at_589_nm": 1.92, "refractive_index_at_589_nm_by_polarisation": {"nearly perpendicular to the ab plane": 1.91, "along b": 1.93, "at 7° from a": 1.93}, "birefringence_at_long_wavelengths": 0.025, "birefringence_at_589_nm": 0.027, "abbe_number": 46, "onset_of_direct_absorption_at_1_per_μm_eV": 6.11, "onset_above_band_gap_eV": 0.37, "onset_of_direct_absorption_at_10_per_μm_eV": 6.35, "direct_absorption_at_589_nm_per_μm": 0, "efficiency_of_an_ideal_solar_cell_0.5_μm_thick_by_direct_absorption_percent": 0.0}, "structure": {"cell": {"a": 5.67, "b": 5.891, "c": 9.947, "beta": 124.74}, "sites": [["Ca", "2a", 0, 0.1965, 0], ["Ca", "2a", 0.2312, 0.2475, 0.7476], ["La", "2a", 0.4639, 0.3012, 0.4945], ["Sb", "2a", 0.7293, 0.249, 0.2456], ["O", "2a", 0.0651, 0.0664, 0.2983], ["O", "2a", 0.3927, 0.4312, 0.1938], ["O", "2a", 0.4859, 0.0288, 0.6801], ["O", "2a", 0.6156, 0.2963, 0.0171], ["O", "2a", 0.8511, 0.1983, 0.4758], ["O", "2a", 0.9708, 0.4693, 0.8123]], "relaxed_in": "r²SCAN", "starting_structure": "a calculated one from the Alexandria database"}, "ground_state": {"method": "r²SCAN", "program": "dft", "energy_above_hull_meV_per_atom": 0, "magnetic_order": "none"}, "notes_on_the_results": {"notes": ["Every transition is moved up by 1.08 eV, which makes the least direct gap 6.01 eV, as in HSE06. The band gap in HSE06 is 5.74 eV, and without phonons nothing is absorbed between the two.", "The transition across r²SCAN's least direct gap, at Γ, is weak: its Kane energy 2|p|²/m is 0.22 eV, as a mean over polarisations. The first transition at that point whose mean Kane energy is 1 eV or more lies 0.11 eV higher.", "The polarisations' onsets lie close together: their spread, from where one reaches 1 per μm to where all do, is 0.07 eV.", "Up to 13 eV, the mean ε₂, smoothed, has a peak of 6.5 at 10.0 eV.", "The onsets share the error of HSE06's gap. In our tests on crystals other than halides to which it gave 4 to 6 eV, HSE06 missed 14 measured band gaps by 0.4 eV on average, nearly always too narrow, and 28 edges of absorption by as much, either way."]}, "run_times": {"this_property": ["HSE06 single point with band energies (20 atoms, 24 k-points, bands at 7 k-points): 39 s on 16 vCPUs (AMD EPYC).", "r²SCAN single point with independent-particle optics, 2 runs (20 atoms, 75 k-points): 59 s (1 k-point for the optics, 82 empty bands) and 16 min (104 empty bands) on 4 vCPUs (AMD EPYC).", "Together these used 79 vCPU-minutes."]}}